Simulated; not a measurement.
{"formula": "La3AlVS7", "space_group": "P6_3", "property": "dielectric response", "method": {"name": "r²SCAN finite displacements for the vibrations and the Born charges, by forces and Berry phases, and HSE06 perturbation theory for the electronic permittivity, at 0 K, in its magnetic order", "program": "dft", "known_error": "In our tests of this method on magnetic insulators in which HSE06 gave a value, most of them with a U, the electronic permittivity was typically 5% from the measured one (12 crystals, whose mean errors reached 10%), and the static one typically 7% (15, many measured at room temperature, whose mean errors reached 21%)."}, "notes": ["The indices and the reflectance, at normal incidence, hold well below the gap and above the vibrations, and the polarisability is by Clausius and Mossotti's relation. A single permittivity is a mean over directions, and the single index and the reflectance follow from the mean electronic permittivity. The principal indices are listed lowest first, and the birefringence is their spread.", "Tensors have x along a and y in the plane of a and b, and a Born tensor is that of the atom at its site's listed position, with a row for each direction of the field. An element's sites are numbered in the structure's order.", "The listed frequencies are harmonic, at Γ and transverse, with each degenerate set given once. Stability away from Γ wasn't calculated.", "The static permittivity is for a cell that keeps its shape, so it leaves out any part from a piezoelectric strain.", "The remaining notes are on the crystal's structure and ground state.", "r²SCAN can choose the wrong magnetic order, or give one to a crystal that really has none."], "caution": "Some of these results are doubtful; see the notes after them.", "values": {"static_permittivity": 15.3, "electronic_permittivity": 6.02, "ionic_permittivity": 9.23, "refractive_index": 2.45, "principal_refractive_indices": [2.45, 2.45, 2.459], "birefringence": 0.009, "reflectance_below_the_gap": 0.177, "electronic_polarisability_Å3_per_formula_unit": 41.2, "static_permittivity_tensor": [[14.7, 0, 0], [0, 14.7, 0], [0, 0, 16.4]], "electronic_permittivity_tensor": [[6.0, 0, 0], [0, 6.0, 0], [0, 0, 6.05]], "born_charges_e": [{"site": "La", "mean": 4.3, "tensor": [[3.57, -0.23, 0.27], [-0.17, 5.51, 0.66], [0.3, 0.11, 3.83]]}, {"site": "Al", "mean": 2.57, "tensor": [[2.35, 0.08, 0], [-0.08, 2.35, 0], [0, 0, 3.01]]}, {"site": "V", "mean": 0.76, "tensor": [[0.39, -0.04, 0], [0.04, 0.39, 0], [0, 0, 1.49]]}, {"site": "S1", "mean": -2.45, "tensor": [[-2.32, 0.02, 0], [-0.02, -2.32, 0], [0, 0, -2.71]]}, {"site": "S2", "mean": -2.19, "tensor": [[-2.31, -0.05, 0.05], [-0.16, -1.85, -0.35], [0.01, -0.11, -2.42]]}, {"site": "S3", "mean": -2.41, "tensor": [[-2.68, 0.29, 0.23], [0.37, -2.53, -0.22], [0.35, -0.14, -2.0]]}], "infrared_active_frequencies_cm-1": [52, 76, 91, 104, 127, 146, 155, 171, 193, 197, 208, 213, 221, 247, 252, 261, 264, 281, 300, 352, 425, 469], "permittivity_that_each_adds": [0.14, 0.1, 1.53, 0.51, 0.51, 2.53, 0.9, 0.07, 0.08, 0.1, 0.08, 0.02, 0.21, 1.31, 0.39, 0.02, 0.13, 0.14, 0.02, 0.01, 0.28, 0.15], "other_optical_frequencies_cm-1": [76, 81, 88, 91, 110, 140, 147, 171, 173, 177, 188, 194, 216, 226, 242, 243, 259, 260, 276, 279, 284, 354, 441, 474], "highest_polar_longitudinal_frequency_cm-1": 490}, "structure": {"cell": {"a": 10.173, "c": 6.148}, "sites": [["La", "6c", 0.144, 0.3753, 0], ["Al", "2b", "1/3", "2/3", 0.4225], ["V", "2a", 0, 0, 0.3128], ["S", "2b", "1/3", "2/3", 0.7837], ["S", "6c", 0.0894, 0.2274, 0.5653], ["S", "6c", 0.1008, 0.5798, 0.2787]], "relaxed_in": "r²SCAN", "starting_structure": "a calculated one from the Materials Project"}, "ground_state": {"method": "r²SCAN", "program": "dft", "energy_above_hull_meV_per_atom": 0, "magnetic_order": "antiferromagnetic"}, "notes_on_the_results": {"notes": ["Perturbation theory here doesn't take r²SCAN with spin, so the electronic permittivity is HSE06's, on the same structure. The field's k-mesh was a little too coarse. So HSE06's response is corrected by half of the change that PBEsol+U shows from that mesh to a converged one, since HSE06's electronic permittivity changed by about that share in our tests. Uncorrected, the mean electronic permittivity is 5.96.", "Of the 9.23 that the ions add to the mean permittivity, 2.53 comes from the vibration at 146 cm⁻¹ (kinetic energy 43% S, 39% La and 17% Al), 1.53 from that at 91 cm⁻¹ (47% S, 34% V and 18% La) and 1.31 from that at 247 cm⁻¹ (82% S). The lowest vibration that adds 0.1 or more is at 52 cm⁻¹ (84% La and 15% S), and adds 0.14. The polar vibrations' mean frequency, weighted by what each adds and taken over inverse squares, is 131 cm⁻¹.", "The lowest optical vibration's kinetic energy is 84% La and 15% S, and the highest one's 63% Al and 37% S.", "For comparison, the crystal was relaxed again and calculated wholly in PBEsol, with a U of 2.4 eV on V. Its volume there is 4.3% smaller. That gives a mean electronic permittivity of 7.35 and a static one of 17.0, with the lowest vibration at 52 cm⁻¹. That relaxation, and any run in PBEsol with phonons or Berry phases, count in this record's times, but not in its values.", "The remaining notes are on the crystal's structure and ground state.", "Without a U, the gap in r²SCAN of a compound with moments on an open d shell can be several times too narrow."]}, "run_times": {"this_property": ["r²SCAN finite-difference Γ-point phonons with their ground state (24 atoms, 45 k-points, spin-polarised): 27 min on 16 vCPUs (AMD EPYC).", "r²SCAN single point with Berry-phase polarisation, 25 runs (24 atoms, 45 k-points, spin-polarised): 2.0 to 4.5 min each on 16 vCPUs, summing to 70 min.", "HSE06 single point (24 atoms, 12 k-points, spin-polarised): 63 s on 16 vCPUs (AMD EPYC).", "HSE06 DFPT permittivity and Born charges with their ground state (24 atoms, 12 k-points, spin-polarised): 28 min on 32 vCPUs (AMD EPYC).", "PBEsol+U single point (24 atoms, 36 k-points, spin-polarised): 31 s on 4 vCPUs (AMD EPYC).", "PBEsol+U single point, 2 runs (24 atoms, spin-polarised): 25 s (112 k-points) and 30 s (96 k-points) on 16 vCPUs (AMD EPYC).", "PBEsol+U single point with band energies, 6 runs (24 atoms, spin-polarised): from 47 s (96 k-points, bands at 32 k-points) to 2.0 min (112 k-points, bands at 105 k-points) on 16 vCPUs (AMD EPYC), summing to 8.3 min.", "PBEsol+U DFPT permittivity and Born charges with their ground state, 2 runs (24 atoms, spin-polarised): 2.2 min (12 k-points) and 8.0 min (45 k-points, 96-point k-mesh for the field's response in a reduced basis) on 16 vCPUs (AMD EPYC).", "PBEsol+U relaxation (24 atoms, 36 k-points, spin-polarised, 7 steps): 38 s on 16 vCPUs (AMD EPYC).", "PBEsol+U DFPT Γ-point phonons, permittivity and Born charges with their ground state (24 atoms, 45 k-points, 96-point k-mesh for the field's response in a reduced basis, spin-polarised): 47 min on 16 vCPUs (AMD EPYC).", "Together these used 59 vCPU-hours."]}}